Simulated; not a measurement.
{"formula": "Na2LiTaS4", "space_group": "P-42m", "property": "relaxed structure and formation energy", "method": {"name": "r²SCAN+rVV10", "program": "dft"}, "notes": ["A learned potential took the relaxation's first steps, and DFT finished it. No distortion of lower symmetry was looked for, except any that an order of spins or orbitals brings, so the crystal may be unstable against one.", "The values with spin–orbit coupling rest on a further run, with no atom moved. All the others leave it out.", "The hull is built from a list of measured and predicted phases of these elements, in the same method. Most of those were relaxed by a learned potential and then loosely by DFT, which in a few left the potential's cell as it was.", "In our tests the cohesive energies of 22 transition metals missed by 0.4 eV per atom on average, and a compound carries its elements' errors in proportion.", "The formation energy is relative to bcc Na, bcc Li, bcc Ta and orthorhombic S₈.", "Our list of phases has no other structure of this formula, so none was compared.", "The gap in r²SCAN+rVV10 is typically 20 to 30% too narrow, by our tests."], "values": {"formation_energy_eV_per_atom": -1.251, "energy_above_hull_meV_per_atom": 106, "cohesive_energy_eV_per_atom": 4.32, "band_gap_eV": 3.48, "gap_is_direct": false, "least_direct_gap_eV": 3.63, "density_g_per_cm3": 2.14, "volume_Å3_per_atom": 35.14, "magnetic_order": "none", "formation_energy_with_spin_orbit_eV_per_atom": -1.25, "band_gap_with_spin_orbit_eV": 3.46, "least_direct_gap_with_spin_orbit_eV": 3.61, "dimensions_of_bonding": 3, "is_polar": false, "nearest_neighbours_Å": {"Ta–S": 2.28, "Li–S": 2.48, "Na–S": 2.82}, "neighbours": {"Na": "4 S at 2.82 Å [NaS₄, with angles of 83, 123 and 125°]", "Li": "4 S at 2.48 Å [LiS₄ tetrahedron, angles 95 to 117°]", "Ta": "4 S at 2.28 Å [TaS₄ tetrahedron]", "S": "1 Ta at 2.28 Å, 1 Li at 2.48 Å and 2 Na at 2.82 Å"}, "shortest_distances_of_other_pairs_Å": {"Li–Ta": 3.02, "Na–Ta": 3.41}, "lowest_mixture_of_other_formulas": [{"formula": "Na3TaS4", "space_group": "Fdd2", "share_of_atoms": 0.667, "formation_energy_eV_per_atom": -1.339, "structure_is_from": "the Materials Project"}, {"formula": "Li3TaS4", "space_group": "I-43m", "share_of_atoms": 0.333, "formation_energy_eV_per_atom": -1.393, "structure_is_by_analogy": true}], "energy_above_that_mixture_meV_per_atom": 106}, "structure": {"cell": {"a": 6.82, "c": 6.043}, "sites": [["Na", "2e", 0.5, 0, 0], ["Li", "1b", 0.5, 0.5, 0.5], ["Ta", "1d", 0.5, 0.5, 0], ["S", "4n", 0.3099, 0.3099, 0.223]], "relaxed_in": "r²SCAN+rVV10", "before_relaxation": {"source": "a calculated one from the Open Quantum Materials Database", "space_group": "P-42m", "cell": {"a": 6.836, "c": 6.061}, "sites": [["Na", "2e", 0.5, 0, 0], ["Li", "1b", 0.5, 0.5, 0.5], ["Ta", "1d", 0.5, 0.5, 0], ["S", "4n", 0.3092, 0.3092, 0.2236]]}}, "notes_on_the_results": {"notes": ["Through its 4 S, Na shares edges with 2 Ta, and corners with 4 Na (Na–S–Na 117°) and 4 Li. Through its 4 S, Li shares edges with 2 Ta, and corners with 8 Na. Through its 4 S, Ta shares edges with 4 Na and 2 Li.", "No moments survive from a start with parallel spins.", "The band gap is indirect, from M to Γ. The least direct gap lies at Γ."], "on_the_method": {"known_error": "On compounds with a large volume per atom in our tests, it missed measured formation enthalpies by 0.06 eV per atom and volumes by 1.7% on average. Its competing phases and elements may have used any of our builds. Put on one zero, their energies agreed within 0.13 meV per atom in nine of ten, but about one magnetic run in fifty ended in another state."}}, "run_times": {"relaxation_and_ground_state": ["The learned potential PET-MAD, first guess at the structure, which DFT may not use (8 atoms): 13 s on 4 vCPUs (Intel Xeon).", "r²SCAN+rVV10 single point, 2 runs (8 atoms): 9 s (36 k-points, spin-polarised) and 17 s (24 k-points) on 4 vCPUs (Intel Xeon).", "r²SCAN+rVV10 relaxation (8 atoms, 36 k-points, 7 steps): 28 s on 4 vCPUs (Intel Xeon).", "r²SCAN+rVV10 relaxation (8 atoms, 128 k-points, 2 steps): 4 s on 16 vCPUs (AMD EPYC).", "r²SCAN+rVV10 single point with band energies, 2 runs (8 atoms, 36 k-points): 16 s (bands at 24 k-points) and 20 s (bands at 43 k-points) on 4 vCPUs (Intel Xeon).", "r²SCAN+rVV10+SOC single point with band energies (8 atoms, 24 k-points, bands at 9 k-points): 12 s on 16 vCPUs (Intel Xeon).", "Together these used 11 vCPU-minutes."]}}